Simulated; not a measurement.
{"formula": "AmPd2Au3", "space_group": "P6/mmm", "property": "relaxed structure and formation energy", "method": {"name": "r²SCAN", "program": "dft", "known_error": "On compounds of Pa to Cm in our tests, with or without rVV10, it missed over 50 measured formation enthalpies by 0.07 to 0.08 eV per atom and 147 volumes by 2.2% on average."}, "notes": ["DFT took every step of the relaxation. No distortion of lower symmetry was looked for, except any that an order of spins or orbitals brings, so the crystal may be unstable against one.", "The values with spin–orbit coupling rest on a further run, with no atom moved and the spins started along c. All the others leave it out. With Pa to Cm we haven't tested the coupling's effect on the formation energy against measurement, and it can differ much between functionals and between programs.", "The hull is built from a list of measured and predicted phases of these elements, in the same method. Most of those were relaxed by a learned potential and then loosely by DFT, which in a few left the potential's cell as it was.", "In our tests the cohesive energies of 22 transition metals missed by 0.4 eV per atom on average, and a compound carries its elements' errors in proportion.", "In our tests the cohesive energies of Th to Cm missed by up to 1 eV per atom.", "The density takes Am's mass number as 243.", "The states at the Fermi level are averaged over about 0.1 eV.", "Our list of phases has no other structure of this formula, so none was compared.", "Nearly all the compounds of Am from which the hull is built are copies of like elements' compounds, so a missing competing phase is likelier than usual.", "A partly filled 5f shell has several states in r²SCAN, and a calculation can end in one that is up to 0.1 eV per atom above the lowest, with another gap and another ranking of the magnetic orders. In our tests, r²SCAN's volumes for metals with moments on americium ran from 4 to 15% too large. In our tests against measurement, r²SCAN bound trivalent americium too weakly, by about 0.8 eV for each Am atom, and tetravalent by 0.4. So it can make americium divalent where it really isn't.", "The moments on americium are the spins alone, without the orbital moment. In trivalent americium, the usual kind, the orbital moment cancels the spin, so americium may really have no moment.", "Americium has no stable isotope, so this crystal is radioactive.", "DFT can miss strong correlation in the 5f bands of americium, so the real states at the Fermi level may be quite different.", "r²SCAN can give a metal moments that are too large, or that the real one lacks, and can choose the wrong order."], "caution": "Some of these results are doubtful; see the notes after them.", "values": {"formation_energy_eV_per_atom": -0.499, "energy_above_hull_meV_per_atom": 0, "cohesive_energy_eV_per_atom": 3.96, "band_gap_eV": 0.0, "states_at_fermi_level_per_eV_per_atom": 0.67, "unenhanced_sommerfeld_coefficient_mJ_per_K2_per_mol_of_atoms": 1.59, "density_g_per_cm3": 14.68, "volume_Å3_per_atom": 19.74, "magnetic_order": "antiferromagnetic", "kind_of_order_is_decided_in_this_method": false, "net_moment_μB_per_formula_unit": 0.0, "formation_energy_with_spin_orbit_eV_per_atom": -0.516, "band_gap_with_spin_orbit_eV": 0.0, "states_at_fermi_level_with_spin_orbit_per_eV_per_atom": 0.83, "dimensions_of_bonding": 3, "is_polar": false, "nearest_neighbours_Å": {"Au–Au": 2.74, "Pd–Au": 2.77, "Am–Pd": 3.17}, "neighbours": {"Am": "6 Pd at 3.17 Å and 12 Au at 3.56 Å", "Pd": "6 Au at 2.77 Å, 3 Am at 3.17 Å and 3 Pd at 3.17 Å", "Au": "4 Au at 2.74 Å, 4 Pd at 2.77 Å and 4 Am at 3.56 Å [distorted icosahedron]"}, "lowest_mixture_of_other_formulas": [{"formula": "AmPd2Au4", "space_group": "I4/mmm", "share_of_atoms": 0.5, "formation_energy_eV_per_atom": -0.448, "structure_is_by_analogy": true}, {"formula": "Am2Pd5Au5", "space_group": "Pmmm", "share_of_atoms": 0.286, "formation_energy_eV_per_atom": -0.498, "structure_is_by_analogy": true}, {"formula": "Am2Pd3Au4", "space_group": "Fmmm", "share_of_atoms": 0.214, "formation_energy_eV_per_atom": -0.616, "structure_is_by_analogy": true}], "energy_above_that_mixture_meV_per_atom": 0}, "structure": {"cell": {"a": 5.482, "c": 4.55}, "sites": [["Am", "1a", 0, 0, 0], ["Pd", "2c", "1/3", "2/3", 0], ["Au", "3g", 0.5, 0, 0.5]], "relaxed_in": "r²SCAN", "before_relaxation": {"source": "a guess, made by putting other elements into another crystal's structure, with its cell estimated from like compounds, by learned potentials and a fit to DFT's volumes", "space_group": "P6/mmm", "cell": {"a": 5.509, "c": 4.597}, "sites": [["Am", "1a", 0, 0, 0], ["Pd", "2c", "1/3", "2/3", 0], ["Au", "3g", 0.5, 0, 0.5]]}}, "notes_on_the_results": {"notes": ["The formation energy is relative to distorted double hcp Am (antiferromagnetic in r²SCAN, unlike the real metal), fcc Pd (ferromagnetic in r²SCAN, unlike the real metal; the moments lower that metal by about 10 meV per Pd atom) and fcc Au.", "The relaxed crystal is itself among the listed phases, one built by analogy with a form of NdPd₂Au₃.", "The magnetic order is undecided, since the lowest states are too close to rank with confidence.", "Spin–orbit coupling's change in the states at the Fermi level is so large that it may come from a sharp peak in the density of states, and is then unreliable."]}, "run_times": {"relaxation_and_ground_state": ["r²SCAN single point, 6 runs (spin-polarised): from 17 s (6 atoms, 80 k-points) to 1.7 min (6 atoms, 891 k-points) on 4 vCPUs (Intel Xeon), summing to 5.8 min.", "r²SCAN single point, 3 runs (12 atoms, spin-polarised): from 28 s (192 k-points, light settings) to 99 s (600 k-points) on 16 vCPUs (Intel Xeon), summing to 2.7 min.", "r²SCAN relaxation, 3 runs (spin-polarised): from 62 s (6 atoms, 392 k-points, 6 steps) to 3.9 min (12 atoms, 600 k-points, 4 steps) on 16 vCPUs (Intel Xeon), summing to 6.1 min.", "r²SCAN single point with band energies (12 atoms, 600 k-points, bands at 182 k-points, spin-polarised): 1.9 min on 16 vCPUs (Intel Xeon).", "r²SCAN single point with density of states (12 atoms, 108 k-points, 864-point k-mesh for the density of states, spin-polarised): 24 s on 16 vCPUs (Intel Xeon).", "r²SCAN+SOC single point with density of states (12 atoms, 108 k-points, 864-point k-mesh for the density of states): 11 min on 16 vCPUs (Intel Xeon).", "Together these used 6.2 vCPU-hours."]}}